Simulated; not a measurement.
{"material": "amorphous La₀.₇Ga₀.₃O₁.₅ on GaAs", "family": "amorphous insulators on silicon, germanium and other cubic channels", "design": {"channel": "GaAs", "host": "La", "guest": "Ga", "share": 0.3, "nitrogen": 0}, "what": "one cell of amorphous La₀.₇Ga₀.₃O₁.₅", "formula": "Ga12La28O60", "method": "Quenched from the melt with the learned potential PET-MAD, which also gave the vibrations, and relaxed with its cell in r²SCAN (our DFT code). The gap with vibrations is from one snapshot, so its difference from the gap at rest is noisy. A gap is at Γ. It passes over one filled level for every 20 anions, and up to as many empty ones that are spread over fewer than ten atoms. The optical permittivity is from r²SCAN in VASP.", "check_against_measurements": {"summary": "This method failed its check, against internal photoemission from one group on 12 channels and photoemission from seven groups on silicon. Between channels, a change in the insulator's conduction edge over the channel's valence edge was 0.68 eV off (root mean square), where 0.5 was allowed and predicting no change gives 0.70. A change of insulator was 0.69 eV off for electrons, against 0.64, and 0.87 for holes, against 0.92. Without silica, both were about twice as far off as predicting no change. Against internal photoemission, the conduction edges of insulators other than silica lay 0.5 eV too low on silicon, on average, and 0.5 eV too high on germanium. Barriers for holes were 0.7 eV too high on average, and Al₂O₃'s and HfO₂'s on silicon 0.9 to 2.3 eV too high. Nine of the alloy channels weren't compared, SiGe among them. The channel's gap, which the barrier for electrons subtracts, is unchecked, as are the density, the permittivity and the bonds.", "properties": {}}, "caveats": ["By our own rule, a cell is partly crystallised if its cations' strongest Bragg peak is over half a perfect crystal's. Glassy ones have 0.15 to 0.4 of it, and some lie between.", "The hybrid's gaps of these glasses can miss those of real films by about 2 eV either way. Silica's is 9.9 eV against a measured 8.9 (Afanas'ev and Stesmans, 2000)."], "quench_ps": 14.4, "partly_crystallised": false, "density_g_cm3": 5.692, "optical_permittivity_zz": 3.894, "gap_ev": {"r2scan": 3.852, "hse06": 4.856, "dielectric_dependent_pbe0": 5.651, "dielectric_dependent_pbe0_with_vibrations": 5.519}, "cations": {"Ga": {"anions_around": 4.0, "median_bond_angstrom": 1.855}, "La": {"anions_around": 6.321, "median_bond_angstrom": 2.47}}, "largest_force_left_ev_angstrom": 0.014, "structure_from_learned_potential": {"lattice_angstrom": [[11.795, 0.0, 0.0], [0.0, 11.795, 0.0], [0.0, 0.0, 11.795]], "sites_fractional": [["O", 0.6124, 0.5412, 0.2712], ["Ga", 0.0973, 0.6162, 0.2546], ["La", 0.4856, 0.0265, 0.1281], ["O", 0.3667, 0.1599, 0.0339], ["Ga", 0.4815, 0.9547, 0.3826], ["O", 0.4142, 0.7316, 0.6107], ["La", 0.3633, 0.1546, 0.8095], ["Ga", 0.9917, 0.1004, 0.4134], ["O", 0.1098, 0.7761, 0.9269], ["La", 0.4762, 0.4384, 0.3943], ["La", 0.9314, 0.695, 0.9862], ["O", 0.0244, 0.0259, 0.551], ["O", 0.8496, 0.1097, 0.8559], ["O", 0.3752, 0.4462, 0.2101], ["O", 0.8251, 0.3945, 0.3781], ["La", 0.7857, 0.5919, 0.375], ["O", 0.5691, 0.1555, 0.824], ["O", 0.6416, 0.6214, 0.5213], ["La", 0.1805, 0.8827, 0.1863], ["O", 0.1705, 0.3062, 0.1367], ["O", 0.6053, 0.8599, 0.6677], ["La", 0.7351, 0.7004, 0.6891], ["O", 0.5623, 0.8244, 0.4076], ["O", 0.6488, 0.66, 0.8706], ["O", 0.0883, 0.5301, 0.9723], ["O", 0.3854, 0.922, 0.7799], ["O", 0.897, 0.5727, 0.5479], ["O", 0.5925, 0.9301, 0.9718], ["O", 0.5954, 0.034, 0.3126], ["La", 0.2311, 0.319, 0.5541], ["La", 0.206, 0.8218, 0.7588], ["La", 0.7538, 0.4632, 0.8409], ["O", 0.2122, 0.8608, 0.5481], ["O", 0.8266, 0.2745, 0.1512], ["O", 0.4088, 0.638, 0.3905], ["O", 0.9523, 0.5866, 0.2139], ["La", 0.3943, 0.6585, 0.1945], ["O", 0.095, 0.6967, 0.6428], ["La", 0.9938, 0.9946, 0.9536], ["La", 0.4174, 0.4903, 0.7441], ["O", 0.5959, 0.447, 0.7205], ["O", 0.1658, 0.1924, 0.9014], ["O", 0.3097, 0.2971, 0.3806], ["La", 0.9988, 0.8276, 0.5145], ["Ga", 0.2103, 0.177, 0.0514], ["O", 0.4007, 0.291, 0.6714], ["La", 0.6969, 0.9981, 0.7843], ["La", 0.6642, 0.5801, 0.0867], ["Ga", 0.4524, 0.8843, 0.6436], ["O", 0.1608, 0.4922, 0.3292], ["La", 0.242, 0.652, 0.4993], ["La", 0.1239, 0.3759, 0.8527], ["O", 0.5794, 0.2052, 0.1365], ["La", 0.7248, 0.2079, 0.0056], ["O", 0.8419, 0.7992, 0.3913], ["O", 0.7908, 0.0202, 0.0842], ["La", 0.9273, 0.3617, 0.5319], ["La", 0.7169, 0.9442, 0.4923], ["O", 0.1284, 0.7356, 0.3498], ["O", 0.8028, 0.3225, 0.6929], ["O", 0.3045, 0.6573, 0.8627], ["O", 0.1997, 0.6661, 0.1344], ["La", 0.8689, 0.9144, 0.2376], ["Ga", 0.7346, 0.886, 0.0186], ["O", 0.3513, 0.967, 0.2968], ["O", 0.6323, 0.3937, 0.9853], ["Ga", 0.515, 0.7014, 0.4883], ["O", 0.997, 0.8561, 0.1108], ["La", 0.4778, 0.7659, 0.9173], ["Ga", 0.0848, 0.09, 0.6809], ["La", 0.6035, 0.2594, 0.6407], ["Ga", 0.9964, 0.5812, 0.6718], ["Ga", 0.1922, 0.6473, 0.9732], ["La", 0.9598, 0.4059, 0.1185], ["O", 0.1438, 0.0428, 0.0872], ["O", 0.4746, 0.5947, 0.0357], ["O", 0.2327, 0.128, 0.6409], ["O", 0.8362, 0.5242, 0.0202], ["Ga", 0.8962, 0.2383, 0.7865], ["O", 0.8346, 0.8536, 0.6263], ["O", 0.4364, 0.9929, 0.53], ["La", 0.2393, 0.0246, 0.4654], ["O", 0.5937, 0.2984, 0.4453], ["O", 0.0614, 0.2353, 0.4418], ["O", 0.9224, 0.3331, 0.9105], ["O", 0.8344, 0.8631, 0.8993], ["Ga", 0.2419, 0.3738, 0.2615], ["O", 0.7043, 0.0898, 0.6151], ["O", 0.339, 0.4869, 0.5588], ["O", 0.7564, 0.7669, 0.1164], ["O", 0.0875, 0.4523, 0.6578], ["La", 0.7089, 0.2239, 0.3064], ["O", 0.0257, 0.232, 0.7019], ["O", 0.3333, 0.3732, 0.8834], ["La", 0.4491, 0.3562, 0.0466], ["O", 0.3912, 0.8319, 0.0878], ["O", 0.8422, 0.0805, 0.3755], ["O", 0.0829, 0.9743, 0.7815], ["O", 0.0648, 0.9813, 0.3344], ["O", 0.8978, 0.607, 0.7896]]}, "structure_after_r2scan": {"lattice_angstrom": [[11.763, -0.015, -0.043], [-0.015, 11.647, -0.204], [-0.043, -0.204, 12.111]], "sites_fractional": [["O", 0.6353, 0.5092, 0.2786], ["Ga", 0.0976, 0.6204, 0.2521], ["La", 0.4805, 0.0315, 0.1347], ["O", 0.3637, 0.1615, 0.0306], ["Ga", 0.4837, 0.9631, 0.3849], ["O", 0.4161, 0.7362, 0.5969], ["La", 0.3619, 0.1543, 0.8051], ["Ga", 0.9908, 0.0972, 0.4164], ["O", 0.1095, 0.7818, 0.9205], ["La", 0.4823, 0.4379, 0.3918], ["La", 0.9257, 0.7028, 0.9718], ["O", 0.0165, 0.0199, 0.5498], ["O", 0.8429, 0.1067, 0.865], ["O", 0.3827, 0.4442, 0.2051], ["O", 0.825, 0.3761, 0.4013], ["La", 0.7988, 0.5732, 0.3826], ["O", 0.56, 0.1543, 0.8125], ["O", 0.6408, 0.6177, 0.5113], ["La", 0.1795, 0.8883, 0.1858], ["O", 0.17, 0.3124, 0.1365], ["O", 0.6084, 0.861, 0.6572], ["La", 0.7298, 0.6919, 0.6792], ["O", 0.5678, 0.833, 0.4078], ["O", 0.6403, 0.6641, 0.854], ["O", 0.0866, 0.5319, 0.9615], ["O", 0.3892, 0.9243, 0.7734], ["O", 0.9003, 0.5658, 0.5526], ["O", 0.5905, 0.94, 0.9784], ["O", 0.5908, 0.0418, 0.3096], ["La", 0.2364, 0.318, 0.5476], ["La", 0.2102, 0.8203, 0.7561], ["La", 0.7434, 0.4687, 0.8449], ["O", 0.2107, 0.8591, 0.5527], ["O", 0.8259, 0.2936, 0.1546], ["O", 0.4168, 0.6408, 0.3804], ["O", 0.9522, 0.5749, 0.2263], ["La", 0.3818, 0.6592, 0.192], ["O", 0.1024, 0.6876, 0.6405], ["La", 0.0001, 0.9962, 0.9506], ["La", 0.4136, 0.4893, 0.7407], ["O", 0.5926, 0.4503, 0.715], ["O", 0.152, 0.1879, 0.9079], ["O", 0.3099, 0.3001, 0.374], ["La", 0.9992, 0.8177, 0.5162], ["Ga", 0.2083, 0.1804, 0.0502], ["O", 0.3984, 0.2913, 0.6684], ["La", 0.6879, 0.9977, 0.786], ["La", 0.6726, 0.5751, 0.1078], ["Ga", 0.4548, 0.8881, 0.6387], ["O", 0.1799, 0.5071, 0.3221], ["La", 0.2488, 0.6546, 0.4901], ["La", 0.1233, 0.3699, 0.848], ["O", 0.5772, 0.2106, 0.1353], ["La", 0.7294, 0.21, 0.0153], ["O", 0.8485, 0.7956, 0.3891], ["O", 0.7931, 0.0269, 0.0956], ["La", 0.9228, 0.3469, 0.5519], ["La", 0.7257, 0.9431, 0.4965], ["O", 0.1331, 0.7429, 0.3445], ["O", 0.795, 0.3198, 0.7074], ["O", 0.3074, 0.6593, 0.8677], ["O", 0.1907, 0.6683, 0.127], ["La", 0.8697, 0.9093, 0.2376], ["Ga", 0.7338, 0.8963, 0.0223], ["O", 0.3493, 0.9675, 0.304], ["O", 0.6328, 0.3953, 0.9855], ["Ga", 0.5202, 0.7074, 0.4802], ["O", 0.9955, 0.8573, 0.1062], ["La", 0.4818, 0.7646, 0.9275], ["Ga", 0.0799, 0.0845, 0.6785], ["La", 0.6008, 0.2566, 0.6372], ["Ga", 0.0001, 0.5774, 0.6739], ["Ga", 0.1882, 0.6525, 0.9681], ["La", 0.9671, 0.4101, 0.104], ["O", 0.1425, 0.0466, 0.0889], ["O", 0.4882, 0.6044, 0.0485], ["O", 0.2263, 0.1292, 0.6425], ["O", 0.8358, 0.5363, 0.0169], ["Ga", 0.8873, 0.2339, 0.796], ["O", 0.8365, 0.8416, 0.6226], ["O", 0.4371, 0.9981, 0.5307], ["La", 0.237, 0.0195, 0.4681], ["O", 0.5891, 0.2918, 0.4475], ["O", 0.0635, 0.2308, 0.4568], ["O", 0.9168, 0.3323, 0.917], ["O", 0.8285, 0.8689, 0.9024], ["Ga", 0.2481, 0.3773, 0.2579], ["O", 0.7111, 0.0883, 0.623], ["O", 0.3405, 0.491, 0.5554], ["O", 0.7497, 0.7716, 0.1109], ["O", 0.0867, 0.4421, 0.6619], ["La", 0.7104, 0.2275, 0.3075], ["O", 0.0135, 0.2229, 0.7103], ["O", 0.3307, 0.3694, 0.8785], ["La", 0.4503, 0.3547, 0.0425], ["O", 0.3865, 0.8359, 0.0936], ["O", 0.8414, 0.0803, 0.3763], ["O", 0.0835, 0.9713, 0.7777], ["O", 0.0679, 0.9846, 0.3336], ["O", 0.8959, 0.605, 0.7843]]}, "run_times": ["r²SCAN and HSE06 on the channel's crystal in our DFT code (8 atoms): 46 s on 16 vCPUs (Intel Xeon).", "melt, quench and vibrations of the glass with PET-MAD, 6 runs (100 atoms): 1,603 to 2,159 s each on 4 vCPUs (AMD EPYC).", "r²SCAN relaxation of the glass in our DFT code, 6 runs (100 atoms): 119 to 457 s each on 16 vCPUs (AMD EPYC, Intel Xeon).", "levels of the glass in our DFT code, once with HSE06 and twice with dielectric-dependent PBE0, 6 runs (100 atoms): 349 to 1,596 s each on 16 vCPUs (AMD EPYC, Intel Xeon).", "melt and quench of the insulator on the channel with PET-MAD, 10 runs (225 atoms): 536 to 1,262 s each on 16 vCPUs (AMD EPYC, Intel Xeon).", "r²SCAN relaxation of the stack in our DFT code, 10 runs (225 atoms): 290 to 1,063 s each on 16 vCPUs (AMD EPYC, Intel Xeon)."]}